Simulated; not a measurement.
{"material": "amorphous SiO₂/largely crystalline HfO₂ with an oxide layer of 75% Dy and 25% Ce", "family": "dipole layers between amorphous silica and largely crystalline hafnia", "design": {"dopant": "Ce", "codopant": "Dy", "share": 75}, "added_cations_1e14_per_cm2": {"Ce": 1.81, "Dy": 5.44}, "method": "Learned potentials made this structure. NEP89 quenched the two films, and PET-MAD relaxed them, and then, with every mass set to 25 u, melted the middle of the stack at 5000 K, held it at 3200 K for 4.5 ps, cooled it to 1400 K in 9 ps and then to 100 K, and relaxed it. r²SCAN in our DFT code at 500 eV (PAW, Γ point, dipole correction) then relaxed it for up to 12 steps, towards 0.12 eV/Å. Atoms tagged 0 stayed where the potentials put them, and those tagged 2 moved as one body. The undoped stacks' and crystalline oxides' values were calculated beforehand in our DFT code, with the same PAW files. A threshold shift is the vacuum step of a blank, which is the same stack with a layer of HfO₂, less this stack's. The learned potential is poor for open 4f shells, so it melted Y in place of Dy, and only the DFT relaxation tells the two apart. There Dy is trivalent, with its 4f electrons held in the core, so their levels are left out of the gap.", "check_against_measurements": "This method missed its check: for six elements, differences between mean shifts were 0.32 V off, where 0.25 was allowed and predicting no change gives 0.44. That supports a large change's direction, and not its size. The other quantities are unchecked. No measured shift was compared for Ce. Measured with Dy alone, in other stacks: about −0.25 V from a 1 nm cap, of which an unknown share reached the interface (Van Elshocht et al., Journal of Vacuum Science and Technology B 27, 209, 2009).", "limits": "There is no silicon channel, gate metal or fixed charge, and the layer was put at the interface by hand. The potentials have no explicit long-range electrostatics. PET-MAD's energies favour large dipoles more than r²SCAN's do, so it probably exaggerates differences between layers. The slab's free faces can set its gap. The melt's height is fixed by an assumed volume for each oxide, which the added thickness mostly repeats.", "note": "This is one small glass. Its step scatters from glass to glass by 0.6 to 1.2 V, depending on the layer, so only the mean of many is a prediction. A state's shares are as our DFT code divides it among the atoms, and another division would give other shares.", "caution": "Some of these results are doubtful; see the notes after them.", "zero_of_the_shifts": "The blank only adds HfO₂ to HfO₂, which should shift nothing, yet its vacuum step lies 0.26 ± 0.05 V from that of the stack with no layer, for an unknown cause. So the zero of these shifts is unsure by about that much, and those from the blank were mostly more negative than the measured ones.", "threshold_shift_of_all_cells_V": {"mean": -0.515, "standard_error": 0.065, "cells": 123, "mean_from_the_stack_with_no_layer": -0.246}, "r2SCAN": {"vacuum_step_hafnia_less_silica_eV": -1.853, "slab_gap_eV": 1.034, "highest_filled_state_shares": {"O": 0.95, "Si": 0.01, "Hf": 0.0, "Dy": 0.03, "Ce": 0.0}, "lowest_empty_state_shares": {"O": 0.04, "Si": 0.0, "Hf": 0.0, "Dy": 0.0, "Ce": 0.96}, "threshold_shift_V": -0.043, "largest_force_left_eV_per_angstrom": 0.061, "dopants": {"Ce": {"effective_coordination_number": 4.96, "oxygen_bond_angstrom": 2.265, "share_of_its_oxygens_on_Si": 0.67, "share_of_its_oxygens_on_Hf": 0.42}, "Dy": {"effective_coordination_number": 5.49, "oxygen_bond_angstrom": 2.263, "share_of_its_oxygens_on_Si": 0.38, "share_of_its_oxygens_on_Hf": 0.58}}, "Si_O_Si_bridges": 42, "oxygens_on_one_Si": 12, "O_O_bonds": 0}, "structure_from_the_learned_potentials": {"cell_angstrom": [10.5, 10.5, 29.0], "elements": "O O O O Si Si O Si Si Si Si O O Si O O O O Si O O O Si O O O Si Si O Si Si Si Si O O O O Si O O O Si O Si O O O O Si O O O O O O Si Si O Si O O O O O Si O O O O Si O O Hf O O O O O O O O O O O O O O Hf O Hf O Hf O O Hf O O O O O Hf Hf O Hf O O O O O Hf O Hf Hf Hf O Hf O Hf O Hf O O O O O O Hf Hf Hf O Hf O O O Hf Hf Hf O O O O Hf Hf O Dy O O O O O O Ce Dy Dy Dy O Ce O Dy Dy O O O O O", "tags": "111001101011111101001001001001000101011101111011100000110100111010100101112111121122211222112212121121212222222112221212121211122212112121121112111111111111111111111", "positions_angstrom": [[1.916, 2.921, 9.963], [9.365, 5.788, 11.862], [10.218, 3.509, 14.132], [1.158, 9.436, 7.144], [10.282, 9.322, 7.95], [7.129, 6.782, 14.708], [4.672, 10.306, 10.601], [3.871, 9.848, 6.458], [10.039, 2.275, 13.1], [7.702, 5.45, 6.41], [3.702, 0.251, 9.367], [3.302, 7.067, 14.351], [1.377, 5.129, 11.104], [8.05, 6.734, 11.636], [8.346, 9.628, 16.557], [8.615, 2.443, 12.344], [6.388, 6.367, 6.21], [0.666, 7.597, 11.296], [8.786, 3.986, 8.803], [4.925, 8.612, 6.288], [10.28, 4.434, 9.166], [4.45, 1.598, 8.78], [5.206, 7.167, 6.971], [10.435, 10.007, 11.997], [5.641, 7.363, 8.536], [8.546, 9.056, 5.37], [2.173, 5.932, 14.611], [4.771, 2.083, 7.266], [7.656, 3.997, 5.675], [1.304, 4.364, 9.691], [1.164, 9.407, 5.532], [3.706, 4.853, 7.866], [9.131, 0.048, 5.773], [4.93, 4.941, 8.99], [3.899, 6.18, 6.931], [7.946, 3.529, 10.102], [9.299, 10.493, 7.403], [7.31, 2.973, 11.5], [5.372, 0.328, 13.21], [3.123, 4.579, 14.422], [9.624, 7.906, 7.49], [10.122, 8.796, 11.009], [1.023, 6.049, 13.452], [0.358, 10.053, 13.57], [5.872, 5.702, 15.01], [0.422, 7.996, 5.124], [2.267, 0.501, 10.132], [4.624, 6.447, 11.067], [5.581, 6.261, 9.751], [3.931, 3.467, 7.035], [6.352, 2.299, 7.134], [4.395, 0.877, 6.223], [0.125, 0.099, 5.067], [2.744, 9.601, 5.273], [7.184, 6.73, 13.036], [2.127, 1.808, 11.123], [9.46, 7.758, 5.854], [8.617, 8.204, 11.237], [7.792, 2.586, 6.481], [8.871, 6.288, 5.634], [7.076, 6.233, 10.437], [6.278, 1.766, 11.208], [8.47, 6.316, 15.51], [8.246, 1.367, 5.491], [4.996, 0.924, 11.785], [8.867, 2.793, 7.692], [3.605, 1.902, 11.856], [2.251, 5.004, 8.565], [7.91, 5.144, 8.015], [0.466, 6.141, 11.964], [3.472, 9.816, 8.046], [10.352, 9.374, 9.531], [1.902, 2.489, 18.536], [0.717, 0.79, 18.426], [1.492, 9.501, 23.931], [6.094, 7.697, 18.068], [1.87, 10.463, 13.824], [3.223, 2.47, 20.278], [5.75, 5.974, 19.964], [6.734, 6.003, 23.933], [3.246, 9.543, 20.258], [5.78, 2.471, 19.847], [1.806, 7.751, 22.114], [9.549, 9.506, 23.881], [9.546, 6.01, 23.888], [6.212, 0.755, 17.992], [0.51, 9.438, 20.023], [5.587, 0.753, 23.502], [4.336, 4.26, 21.921], [8.178, 6.006, 22.411], [5.762, 9.518, 19.834], [4.644, 7.81, 19.75], [4.336, 0.753, 21.916], [7.062, 4.255, 22.118], [7.258, 6.014, 18.623], [7.061, 0.754, 22.117], [3.229, 5.943, 20.017], [4.292, 6.013, 23.879], [8.431, 6.011, 20.302], [3.612, 5.884, 16.952], [5.59, 4.255, 23.505], [4.623, 0.736, 19.674], [7.06, 7.755, 22.12], [4.641, 4.165, 19.75], [1.809, 0.753, 22.114], [9.588, 0.754, 21.927], [9.548, 2.504, 23.882], [6.735, 9.505, 23.933], [1.807, 4.257, 22.108], [2.924, 9.502, 22.397], [4.293, 9.506, 23.87], [9.919, 0.767, 19.942], [1.896, 9.52, 18.482], [0.344, 0.753, 23.508], [9.588, 4.257, 21.928], [5.586, 7.754, 23.506], [9.954, 0.923, 14.078], [0.344, 4.254, 23.509], [8.447, 2.585, 20.207], [0.342, 7.752, 23.512], [4.72, 2.008, 15.564], [1.49, 5.999, 23.932], [0.803, 7.646, 18.173], [1.491, 2.506, 23.925], [3.507, 3.718, 18.138], [0.503, 2.593, 20.073], [7.384, 2.487, 18.429], [2.927, 6.004, 22.4], [8.176, 9.505, 22.41], [4.294, 2.505, 23.87], [9.963, 4.35, 19.863], [6.735, 2.504, 23.929], [8.653, 7.607, 18.268], [0.89, 4.357, 18.214], [8.178, 2.504, 22.408], [9.942, 7.694, 19.854], [2.926, 2.506, 22.395], [3.211, 0.758, 18.185], [8.655, 0.787, 18.427], [9.589, 7.751, 21.927], [0.526, 6.023, 20.109], [2.134, 6.056, 18.252], [7.398, 9.502, 18.41], [4.336, 7.753, 21.918], [4.618, 4.059, 16.196], [8.546, 2.553, 16.527], [1.162, 2.366, 16.48], [3.35, 8.033, 18.211], [4.324, 9.783, 15.92], [1.155, 5.989, 15.953], [1.172, 9.71, 16.567], [10.04, 4.098, 16.149], [9.92, 0.709, 16.494], [4.544, 7.691, 16.109], [6.056, 0.186, 15.217], [6.482, 8.212, 15.086], [4.816, 5.407, 12.892], [8.463, 9.465, 20.216], [9.997, 7.894, 16.217], [2.826, 0.764, 15.554], [8.716, 4.487, 18.242], [6.16, 4.266, 18.008], [0.848, 2.073, 12.119], [6.384, 4.076, 12.298], [10.225, 8.808, 14.339]]}, "structure_after_r2SCAN": {"cell_angstrom": [10.5, 10.5, 29.0], "elements": "O O O O Si Si O Si Si Si Si O O Si O O O O Si O O O Si O O O Si Si O Si Si Si Si O O O O Si O O O Si O Si O O O O Si O O O O O O Si Si O Si O O O O O Si O O O O Si O O Hf O O O O O O O O O O O O O O Hf O Hf O Hf O O Hf O O O O O Hf Hf O Hf O O O O O Hf O Hf Hf Hf O Hf O Hf O Hf O O O O O O Hf Hf Hf O Hf O O O Hf Hf Hf O O O O Hf Hf O Dy O O O O O O Ce Dy Dy Dy O Ce O Dy Dy O O O O O", "tags": "111001101011111101001001001001000101011101111011100000110100111010100101112111121122211222112212121121212222222112221212121211122212112121121112111111111111111111111", "positions_angstrom": [[1.994, 2.945, 9.967], [9.413, 5.809, 11.807], [10.265, 3.575, 13.996], [1.158, 9.436, 7.144], [10.282, 9.322, 7.95], [7.236, 6.784, 14.626], [4.684, 10.283, 10.576], [3.871, 9.848, 6.458], [10.06, 2.306, 13.017], [7.702, 5.45, 6.41], [3.71, 0.247, 9.355], [3.427, 7.042, 14.217], [1.412, 5.18, 11.062], [8.092, 6.735, 11.559], [8.498, 9.608, 16.414], [8.607, 2.434, 12.318], [6.388, 6.367, 6.21], [0.686, 7.668, 11.329], [8.786, 3.986, 8.803], [4.925, 8.612, 6.288], [10.284, 4.395, 9.193], [4.45, 1.598, 8.78], [5.206, 7.167, 6.971], [10.363, 10.09, 11.923], [5.641, 7.363, 8.536], [8.546, 9.056, 5.37], [2.272, 5.928, 14.515], [4.771, 2.083, 7.266], [7.656, 3.997, 5.675], [1.318, 4.357, 9.685], [1.164, 9.407, 5.532], [3.706, 4.853, 7.866], [9.131, 0.048, 5.773], [4.925, 4.937, 9.003], [3.899, 6.18, 6.931], [7.931, 3.534, 10.09], [9.299, 10.493, 7.403], [7.303, 2.96, 11.472], [5.414, 0.287, 13.167], [3.22, 4.579, 14.285], [9.624, 7.906, 7.49], [10.118, 8.83, 10.982], [1.085, 6.076, 13.408], [0.399, 10.103, 13.454], [5.98, 5.711, 14.936], [0.422, 7.996, 5.124], [2.271, 0.497, 10.112], [4.658, 6.508, 11.041], [5.602, 6.256, 9.723], [3.931, 3.467, 7.035], [6.352, 2.299, 7.134], [4.395, 0.877, 6.223], [0.125, 0.099, 5.067], [2.744, 9.601, 5.273], [7.242, 6.721, 12.962], [2.159, 1.8, 11.097], [9.46, 7.758, 5.854], [8.617, 8.216, 11.167], [7.792, 2.586, 6.481], [8.871, 6.288, 5.634], [7.094, 6.199, 10.406], [6.277, 1.758, 11.179], [8.581, 6.317, 15.408], [8.246, 1.367, 5.491], [5.011, 0.893, 11.756], [8.867, 2.793, 7.692], [3.624, 1.863, 11.853], [2.251, 5.004, 8.565], [7.91, 5.144, 8.015], [0.506, 6.184, 11.926], [3.472, 9.816, 8.046], [10.388, 9.382, 9.516], [2.057, 2.479, 18.371], [0.866, 0.789, 18.249], [1.658, 9.491, 23.744], [6.222, 7.677, 17.904], [1.927, 10.482, 13.644], [3.38, 2.452, 20.096], [5.919, 5.956, 19.788], [6.901, 5.992, 23.747], [3.403, 9.538, 20.065], [5.935, 2.449, 19.663], [1.973, 7.74, 21.928], [9.716, 9.495, 23.695], [9.712, 6.0, 23.702], [6.354, 0.734, 17.783], [0.665, 9.442, 19.851], [5.753, 0.743, 23.316], [4.503, 4.25, 21.734], [8.345, 5.996, 22.225], [5.914, 9.511, 19.651], [4.798, 7.79, 19.577], [4.503, 0.743, 21.729], [7.228, 4.245, 21.932], [7.416, 6.001, 18.439], [7.228, 0.744, 21.931], [3.397, 5.927, 19.84], [4.459, 6.003, 23.692], [8.596, 5.995, 20.112], [3.706, 5.847, 16.78], [5.757, 4.244, 23.319], [4.768, 0.725, 19.485], [7.227, 7.744, 21.934], [4.803, 4.152, 19.576], [1.976, 0.743, 21.927], [9.755, 0.744, 21.741], [9.715, 2.494, 23.696], [6.902, 9.494, 23.747], [1.973, 4.246, 21.922], [3.091, 9.492, 22.211], [4.46, 9.495, 23.684], [10.079, 0.767, 19.767], [2.045, 9.522, 18.31], [0.51, 0.742, 23.322], [9.754, 4.246, 21.742], [5.752, 7.744, 23.32], [10.027, 0.974, 14.018], [0.511, 4.243, 23.323], [8.608, 2.597, 20.013], [0.508, 7.741, 23.326], [4.822, 1.986, 15.437], [1.657, 5.989, 23.746], [0.936, 7.666, 18.008], [1.658, 2.496, 23.738], [3.685, 3.668, 17.966], [0.663, 2.587, 19.903], [7.525, 2.459, 18.255], [3.093, 5.994, 22.214], [8.343, 9.494, 22.223], [4.46, 2.495, 23.683], [10.125, 4.348, 19.686], [6.902, 2.494, 23.743], [8.786, 7.608, 18.102], [1.054, 4.343, 18.053], [8.345, 2.494, 22.222], [10.094, 7.696, 19.68], [3.092, 2.496, 22.209], [3.352, 0.751, 18.0], [8.791, 0.767, 18.273], [9.755, 7.741, 21.741], [0.693, 6.026, 19.921], [2.253, 6.073, 18.1], [7.549, 9.477, 18.255], [4.502, 7.742, 21.731], [4.762, 4.029, 16.07], [8.676, 2.539, 16.384], [1.276, 2.382, 16.304], [3.486, 8.004, 18.045], [4.411, 9.762, 15.813], [1.277, 6.001, 15.862], [1.311, 9.715, 16.394], [10.187, 4.091, 16.032], [10.043, 0.696, 16.349], [4.669, 7.676, 16.007], [6.157, 0.19, 15.153], [6.603, 8.214, 15.005], [4.877, 5.483, 12.845], [8.621, 9.443, 20.042], [10.114, 7.9, 16.079], [2.938, 0.739, 15.379], [8.893, 4.504, 18.043], [6.319, 4.252, 17.83], [0.853, 2.097, 12.044], [6.396, 4.069, 12.285], [10.281, 8.855, 14.222]]}, "notes_on_the_results": {"known_limit": "Where our DFT code holds a lanthanide's 4f shell in the core, it uses pslibrary's PAW files with an added f projector. That projector was set by agreement with VASP, so a repeat in VASP isn't wholly independent. "}, "run_times": ["melt and quench of 2 cells with the learned potential PET-MAD, 64 runs (165 atoms): 2,135 to 6,013 s each on 4 vCPUs (AMD EPYC, Intel Xeon).", "r²SCAN relaxation in our DFT code, 128 runs (165 atoms): 300 to 4,334 s each on 16 vCPUs (AMD EPYC, Intel Xeon).", "HSE06 single point in our DFT code, 4 runs (165 atoms): 596 to 1,143 s each on 16 vCPUs (AMD EPYC, Intel Xeon)."]}